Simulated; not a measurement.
{"formula": "Ti6TaCo5", "space_group": "Immm", "property": "magnetocrystalline anisotropy and orbital moments", "method": {"name": "r²SCAN with spin–orbit coupling, in the projected form, by second variation, summed by tetrahedra", "program": "dft", "known_error": "On 20 ferromagnetic metals in our tests, given their measured structures and orders, it had the measured easy direction for 16 and the anisotropy constant within a factor of two for 10, but another order can reverse its sign. r²SCAN has no unique form for spins that can tilt. On 60 random magnets with small cells, in the DFT code but with smearing, older PAW data and coarser k-meshes, the spin–orbit part in its multicollinear form, which we trust less, differed from the projected form's by a median of 21%, and had the other sign for 6. In the projected form, second variation came within 10% of self-consistent runs for 56 of the 58 of those that had both."}, "notes": ["With so heavy an element, second variation can be a third off a self-consistent result.", "The anisotropy is for 0 K, and includes the dipolar energy. We haven't tested the orbital moments against measurements.", "An element's sites are numbered as they come in the structure.", "The remaining notes are on the crystal's structure and ground state.", "r²SCAN puts the magnetic metals Cr, Fe and Co too low in energy beside many of their compounds, so one that has been made can seem unstable, most of all where that element is among its competing phases.", "r²SCAN can give a metal moments that are too large, or that the real one lacks, and can choose the wrong order."], "structure": {"cell": {"a": 4.287, "b": 6.069, "c": 12.859}, "sites": [["Ti", "4g", 0, 0.2582, 0], ["Ti", "8l", 0, 0.2466, 0.3304], ["Ta", "2b", 0, 0.5, 0.5], ["Co", "2c", 0.5, 0.5, 0], ["Co", "4i", 0, 0, 0.1687], ["Co", "4j", 0.5, 0, 0.331]], "relaxed_in": "r²SCAN", "starting_structure": "a calculated one from the Alexandria database"}, "values": {"anisotropy_constant_MJ_per_m3": 0.39, "anisotropy_energy_meV_per_magnetic_atom": 0.082, "easy_axis": "c", "hard_axis": "b", "direction_is_clear_of_the_k_point_error": true, "spin_magnetisation_T": 0.19, "orbital_moments_μB": {"spins along c": {"Ti1": -0.024, "Ti2": -0.013, "Co1": 0.053, "Co2": 0.048, "Co3": 0.044}, "spins along a": {"Ti1": -0.013, "Ti2": -0.02, "Co1": 0.051, "Co2": 0.051, "Co3": 0.044}}}, "ground_state": {"method": "r²SCAN", "program": "dft", "energy_above_hull_meV_per_atom": 86, "magnetic_order": "ferromagnetic"}, "notes_on_the_results": {"notes": ["Spin–orbit coupling is added to the collinear state by second variation. In r²SCAN the spin moments within atomic spheres are Ti1 −0.31, Ti2 −0.37, Co1 1.31, Co2 1.27, Co3 1.37 μB. The magnetic atoms are taken to be those of Co1, Co2 and Co3.", "The easiest direction is c. Spins along a cost 0.082 meV per magnetic atom more, and along b, the hardest, 0.117. The barrier between the first two is K = 0.395 MJ/m³, to within about 0.061 from the k-points and how they are summed.", "In meV per magnetic atom, the energy along a less that along c is made of +0.094 from spin–orbit coupling in second variation with smearing, −0.011 from removing the smearing and +0.000 from the dipolar fields between the atoms (without a sample's shape). Half the change in each element's spin–orbit energy is Ti +0.002, Ta +0.092, Co −0.006. That splits what two elements cause together equally between them, and would add up to the first part if second order were exact.", "Orbital moments are means over a site's atoms, projected on orthogonalised (Löwdin) atomic orbitals, in second variation, and positive where parallel to the atom's spin.", "The anisotropy field 2|K|/M would be 5.2 T and the hardness 3.72, but no field, magnetic hardness or energy product is given as a value where μ₀M is under 0.2 T.", "The dipolar part is summed over the spin density of the run without spin–orbit coupling. It leaves out each atom's field on itself, taking an atom to be all the points that lie nearest to it.", "In its projected form, r²SCAN sees the spin density only along the direction that is being tested, so a tilt of the spins away from that direction has no exchange field.", "The finest k-mesh has 1,944 points. The directions' energies are summed on it by tetrahedra, which have no smearing but converge more slowly with the k-mesh. The density, the spin and orbital moments and the elements' shares have a Gaussian smearing of 0.1 eV. The PAW data and the cutoff, of 561 eV, are the defaults of the DFT code."]}, "run_times": {"this_property": ["r²SCAN single point (12 atoms, 243 k-points, spin-polarised): 30 s on 4 vCPUs (Intel Xeon).", "NumPy and SciPy, dipolar sum over the spin density: 5 s on 4 vCPUs (Intel Xeon).", "r²SCAN single point with force-theorem magnetic anisotropy, continued from the converged state (12 atoms, 243 k-points, 1,944-point k-mesh for the non-self-consistent bands, spin-polarised): 4.9 min on 4 vCPUs (Intel Xeon).", "Together these used 22 vCPU-minutes."]}}